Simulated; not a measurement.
{"material": "amorphous Ca₇₀Mg₂₀La₁₀", "nominal_atomic_percent": {"Ca": 70.0, "La": 10.0, "Mg": 20.0}, "how_its_cells_were_made": "The learned potential PET-MAD-S 1.6 cooled 6 melts of about 100 atoms (starting temperature 1600 to 2000 K) at 18 to 22 K/ps, with its pressure corrected to DFT's, to 45% of their starting temperature, and then to 300 K in a few ps. VASP, in r²SCAN at one k-point, without spin, then relaxed each glass's atoms and volume at 0 K. So fast a quench leaves more disorder than a real glass has, and the composition may really crystallise or unmix.", "cell": "Number 1 of 6. One cell's values scatter about the glass's.", "atoms_in_the_cell": {"Ca": 70, "La": 10, "Mg": 20}, "structure": {"method": "A learned potential's quench, relaxed in r²SCAN by VASP.", "cubic_cell_side_angstrom": 15.696, "positions_angstrom": {"Ca": [[1.93, 0.42, 4.14], [2.63, 6.01, 9.69], [8.41, 5.72, 14.07], [10.96, 13.12, 10.29], [8.19, 15.21, 11.8], [11.93, 9.41, 11.67], [13.41, 3.69, 12.38], [15.21, 1.75, 14.83], [2.73, 0.56, 12.64], [9.56, 5.2, 6.97], [10.3, 5.2, 3.47], [1.29, 7.72, 0.18], [12.37, 8.32, 5.69], [7.67, 11.08, 2.84], [1.23, 13.49, 10.61], [5.19, 0.15, 6.52], [1.11, 4.29, 1.93], [5.33, 4.03, 7.32], [15.65, 13.58, 6.98], [9.68, 3.02, 12.03], [5.48, 5.73, 11.78], [4.89, 9.55, 10.23], [13.75, 2.46, 2.74], [15.02, 7.06, 12.08], [7.91, 11.25, 11.49], [4.72, 12.9, 4.01], [11.77, 14.34, 7.02], [6.63, 10.85, 6.83], [1.7, 4.01, 6.09], [6.42, 0.06, 1.82], [9.85, 9.42, 8.53], [10.71, 12.76, 14.01], [0.43, 7.11, 4.73], [4.55, 5.49, 15.51], [3.53, 11.77, 13.26], [3.31, 1.81, 0.29], [11.52, 5.96, 9.96], [8.46, 1.65, 8.3], [13.79, 12.58, 0.47], [13.54, 6.43, 2.32], [8.44, 14.71, 4.8], [11.13, 1.88, 5.5], [14.95, 7.35, 8.27], [3.2, 12.12, 7.31], [11.22, 9.73, 2.38], [1.25, 9.94, 9.89], [13.53, 11.03, 8.54], [9.53, 9.38, 14.61], [7.02, 12.48, 15.18], [10.2, 13.57, 1.87], [15.44, 3.72, 9.45], [8.01, 13.68, 8.27], [13.42, 4.69, 6.13], [4.51, 3.07, 3.55], [5.94, 8.77, 13.88], [2.18, 0.91, 8.66], [3.26, 13.91, 0.66], [5.47, 2.11, 10.59], [4.96, 13.88, 10.33], [12.3, 0.14, 12.73], [12.08, 1.96, 9.22], [3.28, 8.14, 6.86], [14.69, 1.24, 6.55], [7.48, 7.52, 1.73], [4.24, 10.05, 1.25], [13.29, 14.66, 3.7], [10.17, 11.51, 5.54], [3.75, 6.63, 3.29], [6.77, 7.32, 7.97], [1.8, 4.3, 13.07]], "La": [[7.8, 2.62, 4.63], [11.37, 3.5, 15.55], [13.99, 12.4, 12.14], [7.64, 3.67, 1.45], [13.42, 8.88, 15.11], [0.79, 12.58, 3.65], [9.06, 0.64, 15.03], [0.11, 10.42, 13.32], [15.15, 9.95, 2.81], [6.52, 2.39, 14.13]], "Mg": [[13.43, 11.63, 5.11], [2.69, 9.9, 4.16], [15.36, 0.89, 11.44], [13.93, 14.79, 9.57], [10.17, 1.33, 2.42], [6.83, 5.82, 4.64], [12.44, 0.09, 0.45], [2.77, 8.01, 12.66], [0.36, 10.17, 6.29], [0.13, 15.21, 1.39], [8.78, 8.37, 5.1], [7.94, 4.73, 9.87], [5.47, 15.0, 13.85], [14.49, 5.27, 15.09], [8.45, 7.7, 11.21], [11.66, 6.38, 13.39], [0.57, 13.97, 14.12], [5.68, 8.91, 4.44], [10.72, 6.79, 0.57], [1.2, 11.41, 0.47]]}}, "density": {"method": "The volume that VASP's r²SCAN gave after the learned potential's quench.", "known_error": "Against 31 measured amorphous metals it was 3% high on average, and its root-mean-square error in a change was 9%.", "g_per_cm3": 2.01}, "resistivity": {"method": "Calculated by the Kubo–Greenwood formula, in r²SCAN without spin, by our plane-wave PAW DFT code, at 500 eV on a shifted 3×3×3 mesh. The formula's delta function is broadened to a half-width of 0.1 eV at 1/e of its height. The conductivity is averaged over the axes. The structure is VASP's relaxed one, with no thermal motion, so the temperature enters only by the Fermi function. Spin–orbit coupling, localisation beyond the cell, and a real sample's impurities, voids and surfaces are left out.", "known_error": "It narrowly missed our bar on 93 measured amorphous metals with under 40% of Mn, Fe and Co. It was about 10% low on average, and the root-mean-square error of the logarithm was 26% (32% among films), against 53% for one constant. By a split made afterwards, the 71 that are based on transition metals give 21% against 28%, with 83% of clearly different pairs in the right order, where our bar is 85%. All ten that measure over 300 µΩ cm came out at 0.4 to 0.7 of that. Only one of the 93 held nitrogen, and none was a boride or phosphide of an early transition metal.", "at_300_k_microohm_cm": 107.0, "at_other_broadenings_microohm_cm": {"0.05 eV": 107.0, "0.2 eV": 115.0, "0.4 eV": 143.0}, "notes_on_the_results": {"cautions": ["Among the checked alloys that were calculated at 100 to 200 µΩ cm, one constant did as well as this method (22%), so a small difference from another such alloy may not be real."]}}, "density_of_states": {"method": "Our sums over the same levels, in r²SCAN without spin, by our plane-wave PAW DFT code, each broadened by exp(−x²/s²) with s = 0.15 eV, and counting both spins.", "known_error": "It wasn't checked against measurements. A measured Sommerfeld coefficient is larger than the bare one, by the electrons' coupling to vibrations and spins.", "at_the_fermi_level_per_ev_and_atom": 1.1}, "run_times": ["r²SCAN ground state and Kubo–Greenwood sums in our DFT code (100 atoms): 742 s on 16 vCPUs (AMD EPYC)."]}